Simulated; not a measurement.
{"formula": "Cr6BC3", "space_group": "Amm2", "property": "a calculation that gave no result", "of": {"calculation": "magnetocrystalline anisotropy", "settings": {"functional": "r2SCAN", "self-consistent": false}}, "method": {"name": "magnetocrystalline anisotropy, for the crystal as relaxed in r²SCAN", "program": "dft"}, "notes": ["The remaining notes are on the crystal's structure and ground state.", "r²SCAN puts the magnetic metals Cr, Fe and Co too low in energy beside many of their compounds, so one that has been made can seem unstable, most of all where that element is among its competing phases.", "r²SCAN can give a metal moments that are too large, or that the real one lacks, and can choose the wrong order."], "structure": {"cell": {"a": 7.039, "b": 2.846, "c": 9.208}, "sites": [["Cr", "2a", 0, 0, 0], ["Cr", "2b", 0.5, 0, 0.1888], ["Cr", "4c", 0.1847, 0, 0.7232], ["Cr", "4c", 0.3154, 0, 0.4433], ["B", "2a", 0, 0, 0.3393], ["C", "2b", 0.5, 0, 0.8299], ["C", "4c", 0.2587, 0, 0.085]], "relaxed_in": "r²SCAN", "starting_structure": "a calculated one from the Materials Project"}, "ground_state": {"method": "r²SCAN", "program": "dft", "energy_above_hull_meV_per_atom": 41, "magnetic_order": "antiferromagnetic"}, "notes_on_the_results": {"notes": ["The anisotropy is not settled, since the spins' response to spin–orbit coupling comes out unstable. An unstable response may be the method's fault, or the calculated collinear order may be no minimum."]}, "run_times": {"this_calculation": ["r²SCAN single point with force-theorem magnetic anisotropy, stopped by an error, 3 runs (20 atoms, 216 k-points, spin-polarised): 2.0 to 2.7 min each on 16 vCPUs (AMD EPYC), summing to 7.0 min."]}}